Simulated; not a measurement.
{"formula": "Sb2Po2S", "space_group": "R-3m", "property": "band gap", "method": {"name": "HSE06, without phonons or spin–orbit coupling, but for the values that name the coupling", "program": "dft", "known_error": "In our tests HSE06 closed several narrow gaps, of up to 0.3 eV, and an optical one of 0.75 eV. A zero can also be false where the real crystal has a lower symmetry."}, "notes": ["The calculation keeps the crystal's symmetry, so it could miss a gap that needs orbitals or charges to order, or atoms to pair.", "The change that spin–orbit coupling makes to the gap is from HSE06 made self-consistent with it.", "A gap that the coupling opens usually lies between inverted bands.", "The remaining notes are on the crystal's structure and ground state.", "Nearly all the compounds of Po from which the hull is built are copies of like elements' compounds, so a missing competing phase is likelier than usual."], "caution": "The crystal's structure or ground state is in some doubt; see the notes after the results.", "values": {"band_gap_eV": 0.0, "band_gap_with_spin_orbit_eV": 0.06}, "structure": {"cell": {"a": 4.23, "c": 30.106}, "sites": [["Sb", "6c", 0, 0, 0.3873], ["Po", "6c", 0, 0, 0.2189], ["S", "3a", 0, 0, 0]], "relaxed_in": "r²SCAN+rVV10", "starting_structure": "a guess, made by putting other elements into another crystal's structure, with its cell estimated from like compounds, by learned potentials and a fit to DFT's volumes"}, "ground_state": {"method": "r²SCAN+rVV10", "program": "dft", "energy_above_hull_meV_per_atom": 8, "band_gap_eV": 0.0, "band_gap_with_spin_orbit_eV": 0.0, "magnetic_order": "none"}, "notes_on_the_results": {"notes": ["The bands touch, cross or nearly do, so any gap is under 0.05 eV.", "The band edges aren't followed once the gap has closed, so how far the bands overlap or have crossed is unknown.", "The remaining notes are on the crystal's structure and ground state.", "The ground state's bands, in r²SCAN+rVV10, touch or overlap only slightly, and that functional can close a real gap."]}, "run_times": {"this_property": ["HSE06 single point with band energies, 4 runs (5 atoms, 100 k-points): from 37 s (bands at 19 k-points) to 71 s (bands at 18 k-points) on 16 vCPUs (Intel Xeon), summing to 3.5 min.", "HSE06+SOC single point with band energies, 6 runs (5 atoms, 100 k-points): from 5.7 min to 16 min (both of those: bands at 12 k-points) on 16 vCPUs, summing to 68 min.", "Together these used 19 vCPU-hours."]}}